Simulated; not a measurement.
{"formula": "Co2Pt", "space_group": "I4/mmm", "property": "orbital make-up of the electronic states", "method": {"name": "r²SCAN, with Löwdin's projections of the states", "program": "our DFT code", "known_error": "In our tests on 61 crystals, our DFT code and VASP agreed within 0.05 eV on a centre and 1 point on a share nine times in ten, but another choice of orbitals often changes a share by 10 to 60% of itself, and typically moves a centre by 0.1 eV, or by 0.3 for an early metal's d and 0.7 for a metal's p."}, "notes": ["Our DFT code projects the states on free atoms' orbitals, made orthogonal by Löwdin's method, and our own script averages over energy, so counts and shares are approximate.", "A shell's centre is the mean energy of the middle 80% of its filled states, over all its element's atoms, and its marks are the means around their 10% and 90% points. Its count includes its share of the bonds, so a formally empty shell has one too.", "Energies are from the Fermi level, and states are counted down to −12 eV. A shell may have gaps between its marks, so its centre is a mean and needn't be a level. Weight in a distant band can pull a mark far out, and the centre too.", "Densities of states are of both spins, and are converged to about 5%, except beside narrow peaks and in dips. Those at the Fermi level are averaged over about 0.1 eV, so beside a steep edge they take in its tail.", "The rest of the states lies in shells that aren't named, such as most elements' outer s, or in no orbital, as between the atoms. Most metals' empty p shells aren't projected on, so their neighbours' counts and shares take in part of that weight.", "These states are calculated without spin–orbit coupling, which would split Pt 5d.", "The remaining notes are on the crystal's structure and ground state.", "r²SCAN puts the magnetic metals Cr, Fe and Co too low in energy beside many of their compounds, so one that has been made can seem unstable, most of all where that element is among its competing phases.", "r²SCAN can give a metal moments that are too large, or that the real one lacks, and can choose the wrong order."], "structure": {"cell": {"a": 2.654, "c": 10.601}, "sites": [["Co", "4e", 0, 0, 0.3232], ["Pt", "2a", 0, 0, 0]], "relaxed_in": "r²SCAN", "starting_structure": "a calculated one from the Alexandria database"}, "values": {"filled_shells": {"Co 3d": {"electrons_per_atom": 7.7, "centre_eV": -2.76, "lower_mark_eV": -5.0, "upper_mark_eV": -0.7}, "Pt 5d": {"electrons_per_atom": 9.0, "centre_eV": -3.92, "lower_mark_eV": -6.3, "upper_mark_eV": -1.2}}, "states_at_the_fermi_level_per_eV_per_atom": 0.76, "mean_states_per_eV_per_atom_in_ranges_from_the_fermi_level": {"−1.5 to 0 eV": 1.15, "−0.3 to 0 eV": 0.99, "0 to 0.3 eV": 0.69, "0 to 1.5 eV": 1.02}, "shares_at_the_fermi_level_percent": {"Co 3d": 71, "Pt 5d": 17, "the rest": 12}, "states_at_the_fermi_level_per_eV_per_atom_of_its_element": {"Co 3d": 0.81, "Pt 5d": 0.38}}, "ground_state": {"method": "r²SCAN", "program": "our DFT code", "energy_above_hull_meV_per_atom": 69, "magnetic_order": "ferromagnetic"}, "notes_on_the_results": {"notes": ["Within 1.5 eV of the Fermi level the density of states, per eV and atom and averaged over about 0.1 eV, is highest (1.80) at +1.00 eV. It stays above half of that from +0.63 to +1.28 eV. Within 1.5 eV of the Fermi level it is lowest (0.35) at the upper end of that range.", "The remaining notes are on the crystal's structure and ground state.", "Another structure of this formula, one from Alexandria in space group Pnma, lies 29 meV per atom below the crystal."]}, "run_times": {"this_property": ["Our DFT code, r²SCAN single point with density of states (3 atoms, 14×14×14 k-mesh, 25×25×25 k-mesh for the density of states, spin-polarised): 34 s on 16 vCPUs (Intel Xeon)."]}}